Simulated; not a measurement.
{"formula": "Cu2ZnSiS4", "space_group": "Pmn2_1", "property": "Raman spectrum", "method": {"name": "harmonic modes at Γ, from force constants, Born charges and Raman tensors by perturbation theory in r²SCAN, with Placzek's formula for a powder's areas at 532 nm and 300 K, off resonance", "program": "The DFT code, with our own scripts for the modes, their symmetries and their areas", "known_error": "In our tests on 40 insulators, half of 110 measured Raman lines were met within 1.4%, and nine in ten within 7%; the line of largest area was the one that is measured strongest in 8 of 10 crystals (whose spectra we took from memory), and no efficiency was set against a measured one."}, "notes": ["Strongest means of largest area. Widths aren't calculated, and a narrow line may stand taller.", "Only a few kinds of bond are examined in naming a mode's motion, so it may also stretch others.", "The remaining notes are on the crystal's structure and ground state.", "r²SCAN puts Cu's and Ag's filled d levels too high, so such a compound's gap is typically 0.6 to 1.1 eV too narrow, and can close."], "caution": "Some of these results are doubtful; see the notes after them.", "structure": {"cell": {"a": 7.311, "b": 6.41, "c": 6.116}, "sites": [["Cu", "4b", 0.248, 0.1717, 0], ["Zn", "2a", 0, 0.3483, 0.4908], ["Si", "2a", 0, 0.6702, 0.9897], ["S", "2a", 0, 0.3553, 0.8738], ["S", "2a", 0, 0.6804, 0.3405], ["S", "4b", 0.2371, 0.8341, 0.8712]], "relaxed_in": "r²SCAN", "starting_structure": "a measured one from the Crystallography Open Database"}, "values": {"lines_allowed_by_symmetry": 45, "strongest_line_cm-1": 383, "strongest_line_percent_of_area": 34, "strongest_line_efficiency_1e-9_per_cm_per_sr": 1300, "total_efficiency_1e-9_per_cm_per_sr": 3700, "lines": [{"frequency_cm-1": 66, "symmetry": "A2", "area_percent_of_strongest": "<1", "kinetic_energy_and_motion": "Cu 79%, S 21%"}, {"frequency_cm-1": 77, "symmetry": "A1", "area_percent_of_strongest": "<1", "kinetic_energy_and_motion": "Cu 54%, Zn 25%, S 20%"}, {"frequency_cm-1": 77, "symmetry": "A2", "area_percent_of_strongest": 1, "kinetic_energy_and_motion": "Zn 61%, S 26%"}, {"frequency_cm-1": 83, "symmetry": "B1", "area_percent_of_strongest": "<1", "kinetic_energy_and_motion": "Cu 44%, Zn 40%, S 15%"}, {"frequency_cm-1": 89, "symmetry": "A2", "area_percent_of_strongest": "<1", "kinetic_energy_and_motion": "Cu 86%"}, {"frequency_cm-1": 91, "symmetry": "B1", "area_percent_of_strongest": "<1", "kinetic_energy_and_motion": "Cu 83%"}, {"frequency_cm-1": 92, "symmetry": "B2", "area_percent_of_strongest": 1, "kinetic_energy_and_motion": "Cu 42%, Zn 42%, S 15%"}, {"frequency_cm-1": 95, "symmetry": "A1", "area_percent_of_strongest": 1, "kinetic_energy_and_motion": "Cu 50%, Zn 32%, S 16%"}, {"frequency_cm-1": 109, "symmetry": "A2", "area_percent_of_strongest": "<1", "kinetic_energy_and_motion": "Cu 85%"}, {"frequency_cm-1": 110, "symmetry": "B2", "area_percent_of_strongest": "<1", "kinetic_energy_and_motion": "Cu 76%, S 17%"}, {"frequency_cm-1": 119, "symmetry": "B2", "area_percent_of_strongest": "<1", "kinetic_energy_and_motion": "Zn 57%, Cu 23%, S 15%"}, {"frequency_cm-1": 121, "symmetry": "B1", "area_percent_of_strongest": "<1", "kinetic_energy_and_motion": "Cu 87%"}, {"frequency_cm-1": 123, "symmetry": "A1", "area_percent_of_strongest": 2, "kinetic_energy_and_motion": "Cu 62%, Zn 25%"}, {"frequency_cm-1": 127, "symmetry": "A1", "area_percent_of_strongest": "<1", "kinetic_energy_and_motion": "Zn 51%, Cu 30%"}, {"frequency_cm-1": 143, "symmetry": "B2", "area_percent_of_strongest": "<1", "kinetic_energy_and_motion": "Cu 67%, Zn 29%"}, {"frequency_cm-1": 182, "symmetry": "B2", "area_percent_of_strongest": 2, "kinetic_energy_and_motion": "S 38%, Cu 26%, Si 22%"}, {"frequency_cm-1": 194, "symmetry": "B1", "area_percent_of_strongest": 2, "kinetic_energy_and_motion": "S 38%, Zn 26%, Cu 21%"}, {"frequency_cm-1": 195, "symmetry": "A1", "area_percent_of_strongest": 3, "kinetic_energy_and_motion": "S 48%, Cu 25%, Si 24%; stretches Cu–S"}, {"frequency_cm-1": 200, "symmetry": "A2", "area_percent_of_strongest": 1, "kinetic_energy_and_motion": "S 49%, Si 26%, Zn 23%"}, {"frequency_cm-1": 204, "symmetry": "A1", "area_percent_of_strongest": 2, "kinetic_energy_and_motion": "S 37%, Cu 30%, Si 18%; stretches Cu–S"}, {"frequency_cm-1": 224, "symmetry": "B2", "area_percent_of_strongest": 2, "kinetic_energy_and_motion": "S 47%, Si 25%, Cu 18%"}, {"frequency_cm-1": 244, "symmetry": "A2", "area_percent_of_strongest": 24, "kinetic_energy_and_motion": "S 79%, Cu 21%; stretches Cu–S"}, {"frequency_cm-1": 268, "symmetry": "B1", "area_percent_of_strongest": 17, "kinetic_energy_and_motion": "S 80%; stretches Cu–S"}, {"frequency_cm-1": 270, "symmetry": "A2", "area_percent_of_strongest": "<1", "kinetic_energy_and_motion": "S 87%"}, {"frequency_cm-1": 273, "symmetry": "A1", "area_percent_of_strongest": 29, "kinetic_energy_and_motion": "S 83%; stretches Cu–S"}, {"frequency_cm-1": 277, "symmetry": "B2", "area_percent_of_strongest": 1, "kinetic_energy_and_motion": "S 90%; stretches Cu–S"}, {"frequency_cm-1": 277, "symmetry": "B1", "area_percent_of_strongest": 2, "kinetic_energy_and_motion": "S 92%; stretches Cu–S"}, {"frequency_cm-1": 289, "symmetry": "A2", "area_percent_of_strongest": 10, "kinetic_energy_and_motion": "S 86%; stretches Cu–S"}, {"frequency_cm-1": 290, "symmetry": "B1", "area_percent_of_strongest": 2, "kinetic_energy_and_motion": "S 92%; stretches Cu–S"}, {"frequency_cm-1": 304, "symmetry": "A1", "area_percent_of_strongest": 32, "kinetic_energy_and_motion": "S 92%"}, {"frequency_cm-1": 313, "symmetry": "B2", "area_percent_of_strongest": 5, "kinetic_energy_and_motion": "S 86%"}, {"frequency_cm-1": 314, "symmetry": "A1", "area_percent_of_strongest": 15, "kinetic_energy_and_motion": "S 81%"}, {"frequency_cm-1": 316, "symmetry": "B1", "area_percent_of_strongest": 11, "kinetic_energy_and_motion": "S 87%; stretches Cu–S"}, {"frequency_cm-1": 316, "symmetry": "B2", "area_percent_of_strongest": 5, "kinetic_energy_and_motion": "S 88%"}, {"frequency_cm-1": 319, "symmetry": "A2", "area_percent_of_strongest": 8, "kinetic_energy_and_motion": "S 91%; stretches Cu–S"}, {"frequency_cm-1": 327, "symmetry": "B2", "area_percent_of_strongest": 2, "kinetic_energy_and_motion": "S 88%"}, {"frequency_cm-1": 331, "symmetry": "A1", "area_percent_of_strongest": 9, "kinetic_energy_and_motion": "S 86%"}, {"frequency_cm-1": 383, "symmetry": "A1", "area_percent_of_strongest": 100, "kinetic_energy_and_motion": "S 100%"}, {"frequency_cm-1": 385, "symmetry": "B2", "area_percent_of_strongest": "<1", "kinetic_energy_and_motion": "S 99%"}, {"frequency_cm-1": 480, "symmetry": "B1", "area_percent_of_strongest": "<1", "kinetic_energy_and_motion": "Si 61%, S 39%; stretches Si–S"}, {"frequency_cm-1": 490, "symmetry": "A2", "area_percent_of_strongest": "<1", "kinetic_energy_and_motion": "Si 61%, S 38%; stretches Si–S"}, {"frequency_cm-1": 492, "symmetry": "A1", "area_percent_of_strongest": "<1", "kinetic_energy_and_motion": "Si 59%, S 41%; stretches Si–S"}, {"frequency_cm-1": 501, "symmetry": "A1", "area_percent_of_strongest": "<1", "kinetic_energy_and_motion": "Si 61%, S 39%; stretches Si–S"}, {"frequency_cm-1": 508, "symmetry": "B2", "area_percent_of_strongest": "<1", "kinetic_energy_and_motion": "Si 62%, S 38%; stretches Si–S"}, {"frequency_cm-1": 516, "symmetry": "B2", "area_percent_of_strongest": "<1", "kinetic_energy_and_motion": "Si 62%, S 38%; stretches Si–S"}], "optical_modes_by_where_symmetry_allows_them": {"Raman": "10A2", "Raman and infrared": "13A1 + 9B1 + 13B2"}, "mean_electronic_permittivity": 6.69}, "ground_state": {"method": "r²SCAN", "program": "dft", "energy_above_hull_meV_per_atom": 0, "magnetic_order": "none"}, "notes_on_the_results": {"notes": ["In the vibration at 383 cm⁻¹, with the largest move of an atom taken as 0.1 Å, the first-order changes of length include +0.09 to +0.11 Å for Si–S (2.14 to 2.15 Å long), −0.05 to −0.03 Å for Cu–S (2.27 to 2.30 Å long, and changing most at 2.29) and −0.04 to −0.02 Å for Zn–S (2.32 to 2.37 Å long, and changing most at 2.32).", "With a least direct gap of only 1.79 eV in r²SCAN, the Raman strengths are rough, and in our test a gap of 1.2 eV gave ZnO the wrong strongest line. They grow fast as a gap narrows, so any error in the gap shows in them, and a laser of 2.33 eV that is near the real gap, or above it, gives other strengths, by resonance.", "Polar modes are given at their transverse frequencies, with only the Raman area that is scattered within about 15 cm⁻¹ of those. Their longitudinal and oblique waves scatter at other frequencies, up to 540 cm⁻¹, and are left out of the lines, the total and the shares.", "A separate calculation of its harmonic spectrum, by frozen waves, found no imaginary mode at its own wavevectors."]}, "run_times": {"this_property": ["r²SCAN DFPT Γ-point phonons, permittivity and Born charges with their ground state (16 atoms, 54 k-points, further k-points of its own for the field's response): 68 s on 16 vCPUs (AMD EPYC).", "r²SCAN DFPT Raman tensors and χ⁽²⁾ with their ground state (16 atoms, 4×4×4 k-mesh, 294-point k-mesh for the density and further k-points of its own for the field's response): 5.5 min on 16 vCPUs (AMD EPYC).", "Together these used 1.8 vCPU-hours."]}}